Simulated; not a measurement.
{"material": "amorphous SiO₂/largely crystalline HfO₂ with an oxide layer of 50% Ba and 50% Nb", "family": "dipole layers between amorphous silica and largely crystalline hafnia", "design": {"dopant": "Ba", "codopant": "Nb", "share": 50}, "added_cations_1e14_per_cm2": {"Ba": 3.63, "Nb": 3.63}, "method": "Learned potentials made this structure. NEP89 quenched the two films, and PET-MAD relaxed them, and then, with every mass set to 25 u, melted the middle of the stack at 5000 K, held it at 3200 K for 4.5 ps, cooled it to 1400 K in 9 ps and then to 100 K, and relaxed it. r²SCAN at 500 eV (PAW, Γ point, dipole correction) then relaxed it for up to 12 steps, towards 0.12 eV/Å. Atoms tagged 0 stayed where the potentials put them, and those tagged 2 moved as one body. The undoped stacks' and crystalline oxides' values were calculated beforehand in the DFT code, with the same PAW files. A threshold shift is the vacuum step of a blank, which is the same stack with a layer of HfO₂, less this stack's.", "check_against_measurements": "This method missed its check: for six elements, differences between mean shifts were 0.32 V off, where 0.25 was allowed and predicting no change gives 0.44. That supports a large change's direction, and not its size. The other quantities are unchecked. No measured shift was compared for Ba. No measured shift was compared for Nb.", "limits": "There is no silicon channel, gate metal or fixed charge, and the layer was put at the interface by hand. The potentials have no explicit long-range electrostatics. PET-MAD's energies favour large dipoles more than r²SCAN's do, so it probably exaggerates differences between layers. The slab's free faces can set its gap. The melt's height is fixed by an assumed volume for each oxide, which the added thickness mostly repeats.", "note": "This is one small glass. Its step scatters from glass to glass by 0.6 to 1.2 V, depending on the layer, so only the mean of many is a prediction. A state's shares are as the DFT code divides it among the atoms, and another division would give other shares.", "zero_of_the_shifts": "The blank only adds HfO₂ to HfO₂, which should shift nothing, yet its vacuum step lies 0.26 ± 0.05 V from that of the stack with no layer, for an unknown cause. So the zero of these shifts is unsure by about that much, and those from the blank were mostly more negative than the measured ones.", "threshold_shift_of_all_cells_V": {"mean": -0.804, "standard_error": 0.074, "cells": 128, "mean_from_the_stack_with_no_layer": -0.539}, "r2SCAN": {"vacuum_step_hafnia_less_silica_eV": -0.777, "slab_gap_eV": 3.276, "highest_filled_state_shares": {"Si": 0.04, "O": 0.93, "Hf": 0.0, "Nb": 0.0, "Ba": 0.03}, "lowest_empty_state_shares": {"Si": 0.01, "O": 0.31, "Hf": 0.03, "Nb": 0.64, "Ba": 0.01}, "threshold_shift_V": -1.136, "largest_force_left_eV_per_angstrom": 0.221, "dopants": {"Ba": {"effective_coordination_number": 6.64, "oxygen_bond_angstrom": 2.777, "share_of_its_oxygens_on_Si": 0.6, "share_of_its_oxygens_on_Hf": 0.36}, "Nb": {"effective_coordination_number": 4.73, "oxygen_bond_angstrom": 1.93, "share_of_its_oxygens_on_Si": 0.35, "share_of_its_oxygens_on_Hf": 0.35}}, "Si_O_Si_bridges": 43, "oxygens_on_one_Si": 10, "O_O_bonds": 0}, "structure_from_the_learned_potentials": {"cell_angstrom": [10.5, 10.5, 30.0], "elements": "Si Si O O O O Si Si O Si Si Si O O Si O O O O O Si Si Si O Si Si O O Si Si O Si O O O O O Si Si O O O O O O O O O O O Si O Si O O O Si O O O Si O O O O O O O O Si Si O O O O O O O O Hf Hf O Hf Hf O O Hf O O Hf Hf O O O Hf O O O O O O O Hf O O Hf Hf Hf Hf O O Hf Hf O O O Hf Hf O O O O O O Hf O O Hf Hf O O O O Hf O O Hf O O O Hf O Hf O O Nb O O Ba O Ba O Nb Ba Ba O O Nb O O O O O Nb O O", "tags": "0101000101110111110101010110000011101111000110111011010110100001100110101222221122222221122112121212111111122221122122211121221212122111112211111111111111111111111111", "positions_angstrom": [[0.085, 1.847, 6.508], [0.978, 8.008, 9.453], [5.733, 1.923, 9.17], [2.448, 4.09, 12.226], [9.48, 2.924, 5.876], [9.494, 8.159, 6.448], [8.336, 3.964, 6.503], [1.487, 8.235, 12.5], [6.788, 7.422, 6.218], [2.725, 2.664, 11.434], [6.817, 1.229, 10.122], [3.647, 0.076, 12.831], [6.843, 3.628, 5.929], [2.209, 6.753, 12.344], [5.613, 9.067, 10.883], [3.464, 1.661, 12.538], [6.645, 10.112, 10.132], [1.043, 8.641, 10.936], [8.656, 5.58, 6.399], [0.39, 8.142, 13.614], [0.212, 9.227, 6.799], [1.573, 5.306, 12.776], [4.4, 2.756, 8.775], [9.844, 0.082, 15.294], [8.275, 7.118, 6.88], [8.838, 6.971, 9.915], [6.372, 8.185, 11.996], [4.267, 8.167, 5.436], [3.259, 9.254, 6.187], [3.869, 7.798, 8.555], [1.657, 8.867, 6.075], [5.261, 3.991, 6.19], [6.424, 3.095, 14.058], [8.378, 5.573, 10.585], [2.315, 9.63, 12.798], [4.216, 2.88, 5.565], [4.566, 10.011, 11.641], [8.427, 0.063, 14.461], [9.312, 4.516, 11.378], [3.706, 3.141, 10.177], [1.594, 2.156, 5.959], [10.28, 0.24, 6.312], [2.362, 7.375, 8.983], [4.84, 8.097, 9.825], [4.125, 4.05, 14.999], [8.092, 7.309, 8.5], [8.371, 1.53, 9.624], [1.458, 1.901, 10.918], [8.375, 3.696, 12.403], [3.715, 9.208, 7.757], [7.366, 2.513, 12.934], [8.734, 8.036, 11.137], [5.203, 6.975, 6.115], [8.426, 1.465, 13.605], [8.313, 3.641, 8.084], [8.366, 9.488, 13.239], [7.898, 8.029, 12.61], [0.012, 2.103, 8.109], [10.397, 6.814, 9.473], [4.516, 6.73, 7.555], [3.172, 1.799, 6.236], [5.078, 5.465, 5.49], [3.427, 1.845, 7.847], [0.008, 5.165, 12.269], [9.904, 3.543, 10.235], [3.462, 0.288, 5.679], [4.916, 3.97, 7.802], [5.602, 9.521, 20.518], [6.696, 1.814, 11.636], [9.313, 2.744, 8.977], [3.884, 0.197, 15.864], [0.502, 9.185, 8.417], [7.326, 2.377, 16.499], [4.247, 4.322, 22.751], [1.771, 2.567, 24.509], [4.58, 6.072, 24.562], [9.83, 2.564, 24.563], [1.771, 6.069, 24.509], [5.586, 2.66, 20.413], [9.463, 6.079, 18.857], [3.137, 9.569, 23.036], [7.02, 9.57, 24.507], [5.725, 7.818, 24.137], [0.473, 4.314, 24.138], [4.247, 0.82, 22.752], [1.719, 7.819, 22.55], [0.472, 7.815, 24.137], [2.714, 7.914, 18.875], [10.468, 0.7, 18.847], [0.476, 0.815, 24.138], [8.388, 9.568, 23.035], [0.51, 2.495, 14.335], [5.554, 5.76, 20.166], [9.5, 0.816, 22.751], [4.024, 2.501, 19.138], [6.97, 7.815, 22.55], [2.873, 0.803, 18.914], [1.771, 9.567, 24.509], [0.043, 8.034, 18.772], [7.021, 6.07, 24.51], [7.926, 9.756, 17.608], [2.877, 9.572, 20.851], [6.954, 4.287, 20.467], [2.987, 4.284, 19.097], [6.64, 5.111, 16.035], [1.393, 7.899, 20.446], [1.453, 4.347, 20.425], [3.136, 6.071, 23.036], [5.722, 0.818, 24.138], [4.579, 9.568, 24.562], [7.017, 2.567, 24.507], [4.11, 9.513, 19.077], [9.291, 9.553, 19.194], [9.83, 6.066, 24.56], [1.72, 4.318, 22.552], [9.575, 6.344, 16.91], [8.386, 2.565, 23.037], [8.387, 6.066, 23.035], [4.577, 2.571, 24.564], [8.101, 9.705, 20.817], [2.872, 2.506, 20.9], [5.44, 0.735, 18.7], [9.497, 4.314, 22.752], [8.149, 2.557, 20.927], [3.137, 2.57, 23.035], [6.969, 0.817, 22.551], [0.302, 9.59, 20.769], [5.722, 4.319, 24.139], [9.517, 2.662, 18.981], [6.967, 4.32, 22.553], [8.036, 6.026, 20.947], [1.72, 0.82, 22.551], [9.498, 7.817, 22.748], [6.616, 7.632, 20.369], [8.002, 7.631, 18.988], [2.875, 6.175, 20.832], [6.716, 0.855, 20.459], [0.368, 2.571, 20.545], [4.248, 7.82, 22.749], [9.83, 9.566, 24.562], [1.442, 0.783, 20.422], [0.343, 6.136, 20.509], [3.852, 6.187, 19.017], [5.246, 7.739, 18.737], [0.205, 4.357, 18.783], [0.614, 1.62, 15.844], [1.982, 3.058, 16.638], [3.089, 5.961, 16.995], [6.85, 7.688, 16.341], [9.903, 2.514, 16.934], [10.261, 0.441, 11.613], [7.845, 1.332, 18.822], [5.799, 3.54, 15.958], [0.89, 8.139, 16.125], [9.102, 4.761, 14.986], [7.993, 6.909, 13.713], [4.289, 9.514, 16.91], [6.778, 0.745, 17.174], [2.247, 0.433, 15.922], [7.109, 10.373, 15.367], [8.158, 4.342, 18.871], [4.25, 10.322, 14.309], [5.03, 3.627, 17.707], [2.623, 4.568, 15.864], [1.497, 5.294, 14.447], [4.928, 1.409, 16.24]]}, "structure_after_r2SCAN": {"cell_angstrom": [10.5, 10.5, 30.0], "elements": "Si Si O O O O Si Si O Si Si Si O O Si O O O O O Si Si Si O Si Si O O Si Si O Si O O O O O Si Si O O O O O O O O O O O Si O Si O O O Si O O O Si O O O O O O O O Si Si O O O O O O O O Hf Hf O Hf Hf O O Hf O O Hf Hf O O O Hf O O O O O O O Hf O O Hf Hf Hf Hf O O Hf Hf O O O Hf Hf O O O O O O Hf O O Hf Hf O O O O Hf O O Hf O O O Hf O Hf O O Nb O O Ba O Ba O Nb Ba Ba O O Nb O O O O O Nb O O", "tags": "0101000101110111110101010110000011101111000110111011010110100001100110101222221122222221122112121212111111122221122122211121221212122111112211111111111111111111111111", "positions_angstrom": [[0.085, 1.847, 6.508], [0.968, 8.003, 9.428], [5.733, 1.923, 9.17], [2.341, 4.148, 12.134], [9.48, 2.924, 5.876], [9.494, 8.159, 6.448], [8.336, 3.964, 6.503], [1.429, 8.278, 12.432], [6.788, 7.422, 6.218], [2.668, 2.747, 11.337], [6.848, 1.178, 10.026], [3.588, 0.135, 12.621], [6.843, 3.628, 5.929], [2.138, 6.793, 12.372], [5.576, 9.127, 10.784], [3.366, 1.725, 12.446], [6.641, 10.072, 9.968], [0.988, 8.66, 10.885], [8.656, 5.58, 6.399], [0.283, 8.3, 13.496], [0.212, 9.227, 6.799], [1.502, 5.335, 12.791], [4.4, 2.756, 8.775], [9.643, 0.184, 15.277], [8.275, 7.118, 6.88], [8.832, 7.011, 9.902], [6.302, 8.354, 11.989], [4.267, 8.167, 5.436], [3.259, 9.254, 6.187], [3.869, 7.798, 8.555], [1.657, 8.867, 6.075], [5.261, 3.991, 6.19], [6.164, 3.159, 13.703], [8.34, 5.625, 10.55], [2.272, 9.679, 12.647], [4.216, 2.88, 5.565], [4.485, 10.143, 11.383], [8.286, 0.221, 14.362], [9.27, 4.573, 11.334], [3.721, 3.216, 10.152], [1.594, 2.156, 5.959], [10.28, 0.24, 6.312], [2.362, 7.375, 8.983], [4.843, 8.053, 9.816], [3.879, 4.364, 14.58], [8.092, 7.309, 8.5], [8.394, 1.498, 9.561], [1.45, 1.965, 10.739], [8.264, 3.794, 12.315], [3.715, 9.208, 7.757], [7.299, 2.572, 12.776], [8.681, 8.114, 11.077], [5.203, 6.975, 6.115], [8.362, 1.654, 13.583], [8.313, 3.641, 8.084], [8.312, 9.659, 13.127], [7.849, 8.188, 12.53], [0.012, 2.103, 8.109], [10.388, 6.808, 9.467], [4.516, 6.73, 7.555], [3.172, 1.799, 6.236], [5.078, 5.465, 5.49], [3.427, 1.845, 7.847], [-0.065, 5.229, 12.248], [9.871, 3.562, 10.236], [3.462, 0.288, 5.679], [4.916, 3.97, 7.802], [5.205, 9.928, 20.215], [6.741, 1.708, 11.549], [9.313, 2.744, 8.977], [3.718, 0.388, 15.536], [0.502, 9.185, 8.417], [6.954, 2.626, 16.303], [3.814, 4.698, 22.393], [1.338, 2.943, 24.15], [4.147, 6.448, 24.204], [9.397, 2.941, 24.205], [1.338, 6.445, 24.151], [5.171, 3.096, 19.936], [9.047, 6.431, 18.586], [2.704, 9.945, 22.677], [6.587, 9.946, 24.149], [5.292, 8.194, 23.779], [0.04, 4.69, 23.78], [3.814, 1.196, 22.393], [1.286, 8.196, 22.192], [0.039, 8.191, 23.779], [2.322, 8.327, 18.506], [10.139, 1.018, 18.437], [0.043, 1.191, 23.78], [7.955, 9.944, 22.677], [0.447, 2.393, 14.066], [5.176, 6.101, 19.788], [9.067, 1.192, 22.392], [3.58, 2.866, 18.72], [6.537, 8.191, 22.192], [2.491, 1.138, 18.563], [1.338, 9.943, 24.15], [-0.357, 8.379, 18.475], [6.588, 6.446, 24.152], [7.472, 9.994, 17.331], [2.464, 9.938, 20.511], [6.561, 4.647, 20.114], [2.575, 4.684, 18.702], [6.42, 5.268, 15.618], [0.993, 8.272, 20.096], [1.044, 4.697, 20.054], [2.703, 6.447, 22.678], [5.289, 1.194, 23.78], [4.146, 9.944, 24.204], [6.584, 2.943, 24.149], [3.766, 9.895, 18.788], [8.892, 9.92, 18.865], [9.397, 6.442, 24.202], [1.287, 4.694, 22.194], [9.134, 6.714, 16.65], [7.954, 2.941, 22.678], [7.954, 6.442, 22.677], [4.144, 2.948, 24.205], [7.688, 10.052, 20.476], [2.455, 2.889, 20.499], [5.039, 1.153, 18.39], [9.064, 4.69, 22.393], [7.706, 2.914, 20.58], [2.704, 2.946, 22.677], [6.536, 1.193, 22.193], [-0.111, 9.966, 20.434], [5.289, 4.695, 23.781], [9.142, 2.998, 18.542], [6.534, 4.696, 22.194], [7.651, 6.383, 20.587], [1.287, 1.196, 22.192], [9.065, 8.193, 22.39], [6.236, 8.012, 20.042], [7.614, 7.978, 18.676], [2.469, 6.56, 20.484], [6.326, 1.258, 20.113], [-0.056, 2.916, 20.141], [3.815, 8.196, 22.391], [9.397, 9.942, 24.204], [1.041, 1.137, 20.055], [-0.045, 6.481, 20.181], [3.471, 6.599, 18.701], [4.857, 8.122, 18.488], [-0.184, 4.72, 18.406], [0.467, 1.759, 15.681], [1.804, 3.115, 16.483], [2.87, 6.379, 16.685], [6.598, 7.865, 15.996], [9.655, 2.815, 16.546], [10.36, 0.553, 11.74], [7.532, 1.556, 18.508], [5.542, 3.737, 15.453], [0.744, 8.286, 15.993], [9.016, 4.953, 14.873], [7.93, 7.074, 13.635], [4.331, 9.886, 16.667], [6.365, 0.945, 16.866], [2.09, 0.481, 15.643], [6.852, 10.615, 15.079], [7.769, 4.663, 18.512], [4.202, 10.331, 14.081], [4.352, 4.001, 17.077], [2.646, 4.678, 15.899], [1.381, 5.272, 14.44], [4.618, 1.718, 15.805]]}, "run_times": ["melt and quench of 2 cells with the learned potential PET-MAD, 64 runs (166 atoms): 2,887 to 5,037 s each on 4 vCPUs (AMD EPYC, Intel Xeon).", "r²SCAN relaxation, 128 runs (166 atoms): 111 to 1,310 s each on 16 vCPUs (AMD EPYC, Intel Xeon).", "HSE06 single point, 4 runs (166 atoms): 377 to 458 s each on 16 vCPUs (AMD EPYC)."]}